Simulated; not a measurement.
{"formula": "LiEuCu2F8", "space_group": "I422", "property": "relaxed structure and formation energy", "method": {"name": "r²SCAN+U (U = 3 eV on Cu)", "program": "dft", "known_error": "On oxides, oxysalts and halides of mono- and divalent Cu in our tests, each left out of the fit of its elements' energies, it missed measured formation enthalpies by 0.02 eV per atom on average. Its competing phases and elements may have used any of our builds. Put on one zero, their energies agreed within 0.13 meV per atom in nine of ten, but about one magnetic run in fifty ended in another state."}, "notes": ["A learned potential took the relaxation's first steps, and DFT finished it. No distortion of lower symmetry was looked for, except any that an order of spins or orbitals brings, so the crystal may be unstable against one.", "The hull is built from a list of measured and predicted phases of these elements, in the same method. Most of those were relaxed by a learned potential and then loosely by DFT, which in a few left the potential's cell as it was.", "The energies of the metals with a U, and of O₂, F₂ and Cl₂, each have a shift that is fitted to measured formation enthalpies.", "The formation energy is relative to bcc Li, distorted bcc Eu (antiferromagnetic in r²SCAN), Cu's fitted energy and F₂'s fitted energy.", "Our list of phases has no other structure of this formula, so none was compared.", "r²SCAN puts Eu's filled 4f levels too high, which narrows the gap of a compound of divalent Eu or closes it, and its volume can be 5% too small. It also binds trivalent Eu too weakly, by about 0.6 eV for each Eu atom beyond its usual error, in our test against measurement.", "Beside the open 4f shell of trivalent Ce, Eu or Yb, the gap in r²SCAN+U usually opens at the 4f levels, and was 4 to 8 times too narrow in our tests on five oxides.", "r²SCAN+U can choose the wrong magnetic order, or give one to a crystal that really has none."], "caution": "Some of these results are doubtful; see the notes after them.", "values": {"formation_energy_eV_per_atom": -2.776, "energy_above_hull_meV_per_atom": 32, "band_gap_eV": 1.0, "gap_is_direct": false, "least_direct_gap_eV": 1.03, "density_g_per_cm3": 5.07, "volume_Å3_per_atom": 11.95, "magnetic_order": "ferromagnetic", "kind_of_order_is_decided_in_this_method": true, "net_moment_μB_per_formula_unit": 8.0, "dimensions_of_bonding": 3, "is_polar": false, "nearest_neighbours_Å": {"Cu–F": 1.9, "Li–F": 2.3, "Eu–F": 2.31}, "neighbours": {"Li": "8 F at 2.30 Å", "Eu": "8 F at 2.31 Å", "Cu": "8 F (4 at 1.90 and 4 at 2.70 Å) [CuF₄ square]", "F": "2 Cu at 1.90 and 2.70 Å, 1 Li at 2.30 Å and 1 Eu at 2.31 Å"}, "shortest_distances_of_other_pairs_Å": {"Li–Cu": 3.69, "Eu–Cu": 3.69, "Li–Eu": 3.73, "Cu–Cu": 3.73}, "lowest_mixture_of_other_formulas": [{"formula": "CuF2", "space_group": "P2_1/c", "share_of_atoms": 0.5, "formation_energy_eV_per_atom": -1.878, "structure_is_from": "the Materials Project"}, {"formula": "LiEuF4", "space_group": "I4_1/a", "share_of_atoms": 0.5, "formation_energy_eV_per_atom": -3.738, "structure_is_by_analogy": true}], "energy_above_that_mixture_meV_per_atom": 32}, "structure": {"cell": {"a": 5.278, "c": 10.298}, "sites": [["Li", "2a", 0, 0, 0], ["Eu", "2b", 0, 0, 0.5], ["Cu", "4d", 0, 0.5, 0.25], ["F", "16k", 0.1823, 0.3146, 0.8776]], "relaxed_in": "r²SCAN+U (U = 3 eV on Cu)", "before_relaxation": {"source": "a calculated one, made by putting other elements into a structure from the Materials Project or the Crystallography Open Database and relaxing it with the learned potential PET-OMat", "space_group": "I422", "cell": {"a": 5.413, "c": 10.422}, "sites": [["Li", "2a", 0, 0, 0], ["Eu", "2b", 0, 0, 0.5], ["Cu", "4d", 0, 0.5, 0.25], ["F", "16k", 0.1775, 0.3201, 0.8773]]}}, "notes_on_the_results": {"notes": ["Through its 8 F, Li shares edges with 4 Eu and 8 Cu. Through its 8 F, Eu shares edges with 4 Li and 8 Cu. Through its 8 F, Cu shares edges with 4 Li, 4 Eu and 4 Cu.", "Its Eu has a moment of about 6 μB, which marks it as trivalent, or nearly so. The real trivalent ion has no moment in its ground state, since its orbital moment, which is left out here, cancels its spin. r²SCAN+U also puts its one empty majority-spin 4f level at or just above the Fermi level, which closes any real gap or makes it far too narrow.", "Occupations of the d shells' natural orbitals, out of 1 for each spin, with U = 3 eV on Cu: Cu, majority 1.00 × 2, 0.99 × 3 and minority 1.00 × 3, 0.98, 0.23.", "The electrons with a U may settle in several states, and this is the lowest that a search found in this cell.", "The band gap is indirect, from the zone-boundary point k = (0.5, 0.5, 0) to the zone-boundary point k = (0, 0, 1). Both edges of the gap belong to the majority spin. The least direct gap within one spin lies at a point near k = (0, 0, 0.51). Here k is in the reciprocal axes of the conventional cell."]}, "run_times": {"relaxation_and_ground_state": ["r²SCAN+U single point, 15 runs (spin-polarised): from 10 s (12 atoms, 32 k-points, light settings) to 62 s (12 atoms, 256 k-points) on 4 vCPUs (Intel Xeon), summing to 6.3 min.", "r²SCAN+U single point, 5 runs (24 atoms, spin-polarised): from 10 s (64 k-points, light settings) to 28 s (128 k-points) on 16 vCPUs, summing to 96 s.", "r²SCAN+U search for the lowest filling of the orbitals, 2 runs (12 atoms, 16 k-points, spin-polarised, light settings): 13 to 40 s each on 4 vCPUs (Intel Xeon).", "r²SCAN+U relaxation (12 atoms, 147 k-points, spin-polarised, 7 steps): 22 s on 16 vCPUs (Intel Xeon).", "r²SCAN+U single point with band energies (12 atoms, 256 k-points, bands at 55 k-points, spin-polarised): 23 s on 16 vCPUs (Intel Xeon).", "r²SCAN+U single point with band energies (12 atoms, 256 k-points, bands at 19 k-points, spin-polarised): 35 s on 4 vCPUs (Intel Xeon).", "Together these used 69 vCPU-minutes."]}}